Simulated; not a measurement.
{"formula": "HgTl2Te", "space_group": "R-3m", "property": "electric field gradients and quadrupole couplings", "method": {"name": "r²SCAN+rVV10", "program": "dft", "known_error": "These runs use's own PAW data, which differ from the ground state's."}, "notes": ["The gradients are for atoms at rest. Vzz is the tensor's principal value of largest size. A coupling is the size of eQVzz/h, for the isotope's tabulated quadrupole moment Q (Stone, IAEA, INDC(NDS)-0833, 2021).", "Spin–orbit coupling is left out, which can move the gradients at and beside Hg, Tl and Te. In our tests it moved some heavy elements' by next to nothing, and Bi's in Bi₂Se₃ by over half.", "We haven't compared a gradient at Hg and Tl with measurement, so the known error doesn't cover it.", "The remaining notes are on the crystal's structure and ground state.", "With spin–orbit coupling a gap in r²SCAN+rVV10 is usually too narrow, so it needn't be nearer the real one than the gap without."], "caution": "The crystal's structure or ground state is in some doubt; see the notes after the results.", "values": {"sites": {"Hg": {"Vzz_1e21_V_per_m2": 6.81, "asymmetry": 0.02, "Vzz_axis": "along c", "isotope": "201Hg", "quadrupole_coupling_size_MHz": 63.7, "highest_NQR_line_MHz": 31.9}, "Tl": {"Vzz_1e21_V_per_m2": 7.62, "asymmetry": 0.02}, "Te": {"Vzz_1e21_V_per_m2": -16.0, "asymmetry": 0.01}}}, "structure": {"cell": {"a": 5.029, "c": 17.582}, "sites": [["Hg", "3a", 0, 0, 0], ["Tl", "6c", 0, 0, 0.2537], ["Te", "3b", 0, 0, 0.5]], "relaxed_in": "r²SCAN+rVV10", "starting_structure": "a calculated one from the Alexandria database"}, "ground_state": {"method": "r²SCAN+rVV10", "program": "dft", "energy_above_hull_meV_per_atom": 23, "magnetic_order": "none"}, "notes_on_the_results": {"notes": ["The remaining notes are on the crystal's structure and ground state.", "The crystal's relaxation began in space group C2/m with 4 atoms in the primitive cell, and ended within 0.03 Å of the higher symmetry of space group R-3m.", "In r²SCAN+rVV10, a gap as narrow as this crystal's is often half the real one, or less."]}, "run_times": {"this_property": ["r²SCAN+rVV10 single point with electric field gradients (4 atoms, 300 k-points): 12 s on 4 vCPUs (Intel Xeon)."]}}